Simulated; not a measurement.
{"series": "Adatoms at a close-packed step of Ir(100)", "what_changes": "the adatom", "about": "These values are gathered from the members' own records, and the series may have further members that aren't given here. A pair of members is compared in the methods that have both. The methods disagree on it if two put it in opposite orders, each by more than any stated margin, and it's otherwise too close to tell if one is within that margin. Signs are counted likewise. A percentage is null where the mean size is within the margin. Agreement between methods doesn't show that they're right.", "quantities": [{"quantity": "barrier for hopping along the step's foot, in eV", "methods_and_checks": ["Plane-wave PAW in the DFT code. Sites and paths were searched on a learned potential that was corrected to each member's first method, and were converged in every semilocal one, while any hybrid's values are single points. The steps lie only four to six rows apart, and wider terraces weren't tried. That, the slab's thinness and its k-mesh can each move a small value by a large part of itself. A barrier for hopping is the highest saddle on the lowest route that was found from the adatom's lowest site to a copy of it, less that site's energy. Against 5 measured barriers along steps, r²SCAN+rVV10's median error is 35% (0.27 eV), and against 10 measured Ehrlich–Schwoebel barriers it is 0.15 eV (120% of their mean size), with 0.68 eV the worst. PBEsol's are 39% and 136%, and RPBE's 30% and 98%. Always guessing the median measured value would err by 18% and 0.05 eV (44%), so both miss our marks. It was noticed afterwards that one measured descent probably counts from a trap at the step's brink. Counted so, r²SCAN+rVV10's median error falls to 0.10 eV (85%), which still misses. Real steps have kinks, at which descent can be easier."], "members": [{"member": "Mg", "r²SCAN+rVV10": 0.438, "PBEsol": 0.415, "RPBE": 0.399}, {"member": "Al", "r²SCAN+rVV10": 0.8, "PBEsol": 0.767, "RPBE": 0.731}, {"member": "Ti", "r²SCAN+rVV10": 0.793, "PBEsol": 0.79, "RPBE": 0.743}, {"member": "Cr", "r²SCAN+rVV10": 0.609, "PBEsol": 0.781, "RPBE": 0.628}, {"member": "Mn", "r²SCAN+rVV10": 0.561, "PBEsol": 0.649, "RPBE": 0.538}, {"member": "Fe", "r²SCAN+rVV10": 0.774, "PBEsol": 0.86, "RPBE": 0.735}, {"member": "Co", "r²SCAN+rVV10": 0.748, "PBEsol": 0.917, "RPBE": 0.767}, {"member": "Ni", "note": "Its own record lists a doubt.", "r²SCAN+rVV10": 0.798, "PBEsol": 0.835, "RPBE": 0.706}, {"member": "Cu", "r²SCAN+rVV10": 0.613, "PBEsol": 0.626, "RPBE": 0.504}, {"member": "Zn", "r²SCAN+rVV10": 0.591, "PBEsol": 0.576, "RPBE": 0.474}, {"member": "Zr", "r²SCAN+rVV10": 0.676, "PBEsol": 0.678, "RPBE": 0.644}, {"member": "Nb", "r²SCAN+rVV10": 0.971, "PBEsol": 0.967, "RPBE": 0.918}, {"member": "Mo", "r²SCAN+rVV10": 1.146, "PBEsol": 1.175, "RPBE": 1.109}, {"member": "Ru", "note": "Its own record lists a doubt.", "r²SCAN+rVV10": 0.935, "PBEsol": 1.117, "RPBE": 0.949}, {"member": "Rh", "r²SCAN+rVV10": 0.923, "PBEsol": 0.945, "RPBE": 0.816}, {"member": "Pd", "r²SCAN+rVV10": 0.598, "PBEsol": 0.638, "RPBE": 0.501}, {"member": "Ag", "r²SCAN+rVV10": 0.333, "PBEsol": 0.365, "RPBE": 0.25}, {"member": "In", "r²SCAN+rVV10": 0.457, "PBEsol": 0.446, "RPBE": 0.359}, {"member": "Sn", "r²SCAN+rVV10": 0.572, "PBEsol": 0.549, "RPBE": 0.483}, {"member": "Sb", "r²SCAN+rVV10": 0.669, "PBEsol": 0.636, "RPBE": 0.589}, {"member": "Hf", "r²SCAN+rVV10": 0.752, "PBEsol": 0.732, "RPBE": 0.69}, {"member": "Ta", "r²SCAN+rVV10": 1.047, "PBEsol": 1.023, "RPBE": 0.973}, {"member": "W", "note": "Its own record lists a doubt, and the adatom is only metastable on the surface.", "r²SCAN+rVV10": 1.285, "PBEsol": 1.254, "RPBE": 1.186}, {"member": "Ir", "r²SCAN+rVV10": 1.104, "PBEsol": 1.114, "RPBE": 0.99}, {"member": "Pt", "r²SCAN+rVV10": 0.781, "PBEsol": 0.813, "RPBE": 0.675}, {"member": "Au", "r²SCAN+rVV10": 0.416, "PBEsol": 0.457, "RPBE": 0.32}, {"member": "Bi", "r²SCAN+rVV10": 0.549, "PBEsol": 0.523, "RPBE": 0.479}], "agreement": {"margin": 0.02, "all methods": {"on_each_member's_sign": {"agree": 27, "disagree": 0}, "on_each_pair's_order": {"agree": 302, "disagree": 21, "too_close_to_tell": 28}}, "PBEsol against r²SCAN+rVV10": {"on_each_member's_sign": {"agree": 27, "disagree": 0}, "on_each_pair's_order": {"agree": 308, "disagree": 15, "too_close_to_tell": 28}, "mean_difference": 0.0263, "mean_absolute_difference_as_percent_of_the_mean_size": 6.0, "mean_absolute_difference_in_changes_between_members_as_percent_of_their_mean_size": 24.2}, "RPBE against r²SCAN+rVV10": {"on_each_member's_sign": {"agree": 27, "disagree": 0}, "on_each_pair's_order": {"agree": 312, "disagree": 11, "too_close_to_tell": 28}, "mean_difference": -0.066, "mean_absolute_difference_as_percent_of_the_mean_size": 9.5, "mean_absolute_difference_in_changes_between_members_as_percent_of_their_mean_size": 16.8}}}, {"quantity": "Ehrlich–Schwoebel barrier, by a hop, in eV", "methods_and_checks": ["Plane-wave PAW in the DFT code. Sites and paths were searched on a learned potential that was corrected to each member's first method, and were converged in every semilocal one, while any hybrid's values are single points. The steps lie only four to six rows apart, and wider terraces weren't tried. That, the slab's thinness and its k-mesh can each move a small value by a large part of itself. An Ehrlich–Schwoebel barrier is the descent's saddle less that of the terrace's hop. Against 5 measured barriers along steps, r²SCAN+rVV10's median error is 35% (0.27 eV), and against 10 measured Ehrlich–Schwoebel barriers it is 0.15 eV (120% of their mean size), with 0.68 eV the worst. PBEsol's are 39% and 136%, and RPBE's 30% and 98%. Always guessing the median measured value would err by 18% and 0.05 eV (44%), so both miss our marks. It was noticed afterwards that one measured descent probably counts from a trap at the step's brink. Counted so, r²SCAN+rVV10's median error falls to 0.10 eV (85%), which still misses. Real steps have kinks, at which descent can be easier."], "members": [{"member": "Mg", "r²SCAN+rVV10": 0.461, "PBEsol": 0.418, "RPBE": 0.359}, {"member": "Al", "r²SCAN+rVV10": 0.365, "PBEsol": 0.342, "RPBE": 0.28}, {"member": "Ti", "r²SCAN+rVV10": 0.832, "PBEsol": 0.764, "RPBE": 0.684}, {"member": "Mn", "r²SCAN+rVV10": 0.428, "PBEsol": 0.388, "RPBE": 0.32}, {"member": "Fe", "r²SCAN+rVV10": 0.408, "PBEsol": 0.382, "RPBE": 0.299}, {"member": "Co", "r²SCAN+rVV10": 0.314, "PBEsol": 0.337, "RPBE": 0.237}, {"member": "Ni", "note": "Its own record lists a doubt.", "r²SCAN+rVV10": 0.312, "PBEsol": 0.243, "RPBE": 0.181}, {"member": "Cu", "r²SCAN+rVV10": 0.245, "PBEsol": 0.2, "RPBE": 0.147}, {"member": "Zn", "r²SCAN+rVV10": 0.269, "PBEsol": 0.222, "RPBE": 0.175}, {"member": "Zr", "r²SCAN+rVV10": 0.988, "PBEsol": 0.923, "RPBE": 0.817}, {"member": "Nb", "r²SCAN+rVV10": 1.003, "PBEsol": 0.943, "RPBE": 0.83}, {"member": "Mo", "r²SCAN+rVV10": 0.693, "PBEsol": 0.795, "RPBE": 0.612}, {"member": "Ru", "note": "Its own record lists a doubt.", "r²SCAN+rVV10": 0.414, "PBEsol": 0.519, "RPBE": 0.337}, {"member": "Rh", "r²SCAN+rVV10": 0.379, "PBEsol": 0.364, "RPBE": 0.256}, {"member": "Pd", "r²SCAN+rVV10": 0.222, "PBEsol": 0.185, "RPBE": 0.11}, {"member": "Ag", "r²SCAN+rVV10": 0.23, "PBEsol": 0.173, "RPBE": 0.117}, {"member": "In", "r²SCAN+rVV10": 0.307, "PBEsol": 0.265, "RPBE": 0.217}, {"member": "Sn", "r²SCAN+rVV10": 0.366, "PBEsol": 0.331, "RPBE": 0.279}, {"member": "Sb", "r²SCAN+rVV10": 0.256, "PBEsol": 0.234, "RPBE": 0.169}, {"member": "Hf", "r²SCAN+rVV10": 0.999, "PBEsol": 0.912, "RPBE": 0.805}, {"member": "Ta", "r²SCAN+rVV10": 1.005, "PBEsol": 0.944, "RPBE": 0.815}, {"member": "W", "note": "Its own record lists a doubt, and the adatom is only metastable on the surface.", "r²SCAN+rVV10": 0.67, "PBEsol": 0.775, "RPBE": 0.586}, {"member": "Ir", "r²SCAN+rVV10": 0.33, "PBEsol": 0.328, "RPBE": 0.225}, {"member": "Pt", "r²SCAN+rVV10": 0.175, "PBEsol": 0.138, "RPBE": 0.064}, {"member": "Au", "r²SCAN+rVV10": 0.089, "PBEsol": 0.055, "RPBE": 0.027}, {"member": "Bi", "r²SCAN+rVV10": 0.326, "PBEsol": 0.294, "RPBE": 0.221}], "agreement": {"margin": 0.02, "all methods": {"on_each_member's_sign": {"agree": 26, "disagree": 0}, "on_each_pair's_order": {"agree": 284, "disagree": 4, "too_close_to_tell": 37}}, "PBEsol against r²SCAN+rVV10": {"on_each_member's_sign": {"agree": 26, "disagree": 0}, "on_each_pair's_order": {"agree": 289, "disagree": 2, "too_close_to_tell": 34}, "mean_difference": -0.0235, "mean_absolute_difference_as_percent_of_the_mean_size": 10.6, "mean_absolute_difference_in_changes_between_members_as_percent_of_their_mean_size": 17.0}, "RPBE against r²SCAN+rVV10": {"on_each_member's_sign": {"agree": 26, "disagree": 0}, "on_each_pair's_order": {"agree": 294, "disagree": 0, "too_close_to_tell": 31}, "mean_difference": -0.112, "mean_absolute_difference_as_percent_of_the_mean_size": 24.1, "mean_absolute_difference_in_changes_between_members_as_percent_of_their_mean_size": 12.8}}}, {"quantity": "energy at the step's foot, from the terrace, in eV", "methods_and_checks": ["Plane-wave PAW in the DFT code. Sites and paths were searched on a learned potential that was corrected to each member's first method, and were converged in every semilocal one, while any hybrid's values are single points. The steps lie only four to six rows apart, and wider terraces weren't tried. That, the slab's thinness and its k-mesh can each move a small value by a large part of itself. It is negative where the step's foot binds the adatom more strongly than the terrace does. It wasn't checked against measurements."], "members": [{"member": "Mg", "r²SCAN+rVV10": -0.312, "PBEsol": -0.327, "RPBE": -0.28}, {"member": "Al", "r²SCAN+rVV10": -0.225, "PBEsol": -0.254, "RPBE": -0.194}, {"member": "Ti", "r²SCAN+rVV10": -0.353, "PBEsol": -0.362, "RPBE": -0.294}, {"member": "Cr", "r²SCAN+rVV10": -0.392, "PBEsol": -0.389, "RPBE": -0.335}, {"member": "Mn", "r²SCAN+rVV10": -0.322, "PBEsol": -0.349, "RPBE": -0.257}, {"member": "Fe", "r²SCAN+rVV10": -0.223, "PBEsol": -0.274, "RPBE": -0.18}, {"member": "Co", "r²SCAN+rVV10": -0.246, "PBEsol": -0.306, "RPBE": -0.199}, {"member": "Ni", "note": "Its own record lists a doubt.", "r²SCAN+rVV10": -0.323, "PBEsol": -0.366, "RPBE": -0.243}, {"member": "Cu", "r²SCAN+rVV10": -0.261, "PBEsol": -0.264, "RPBE": -0.168}, {"member": "Zn", "r²SCAN+rVV10": -0.183, "PBEsol": -0.187, "RPBE": -0.116}, {"member": "Zr", "r²SCAN+rVV10": -0.452, "PBEsol": -0.457, "RPBE": -0.363}, {"member": "Nb", "r²SCAN+rVV10": -0.352, "PBEsol": -0.379, "RPBE": -0.269}, {"member": "Mo", "r²SCAN+rVV10": -0.27, "PBEsol": -0.319, "RPBE": -0.191}, {"member": "Ru", "note": "Its own record lists a doubt.", "r²SCAN+rVV10": -0.302, "PBEsol": -0.438, "RPBE": -0.256}, {"member": "Rh", "r²SCAN+rVV10": -0.406, "PBEsol": -0.44, "RPBE": -0.275}, {"member": "Pd", "r²SCAN+rVV10": -0.272, "PBEsol": -0.299, "RPBE": -0.145}, {"member": "Ag", "r²SCAN+rVV10": -0.215, "PBEsol": -0.213, "RPBE": -0.093}, {"member": "In", "r²SCAN+rVV10": -0.295, "PBEsol": -0.287, "RPBE": -0.191}, {"member": "Sn", "r²SCAN+rVV10": -0.169, "PBEsol": -0.183, "RPBE": -0.08}, {"member": "Sb", "r²SCAN+rVV10": 0.114, "PBEsol": 0.076, "RPBE": 0.169}, {"member": "Hf", "r²SCAN+rVV10": -0.46, "PBEsol": -0.444, "RPBE": -0.358}, {"member": "Ta", "r²SCAN+rVV10": -0.382, "PBEsol": -0.388, "RPBE": -0.286}, {"member": "W", "note": "Its own record lists a doubt, and the adatom is only metastable on the surface.", "r²SCAN+rVV10": -0.301, "PBEsol": -0.333, "RPBE": -0.209}, {"member": "Ir", "r²SCAN+rVV10": -0.426, "PBEsol": -0.482, "RPBE": -0.299}, {"member": "Pt", "r²SCAN+rVV10": -0.306, "PBEsol": -0.342, "RPBE": -0.161}, {"member": "Au", "r²SCAN+rVV10": -0.174, "PBEsol": -0.192, "RPBE": -0.036}, {"member": "Bi", "r²SCAN+rVV10": 0.087, "PBEsol": 0.05, "RPBE": 0.141}], "agreement": {"margin": 0.02, "all methods": {"on_each_member's_sign": {"agree": 27, "disagree": 0}, "on_each_pair's_order": {"agree": 260, "disagree": 23, "too_close_to_tell": 68}}, "PBEsol against r²SCAN+rVV10": {"on_each_member's_sign": {"agree": 27, "disagree": 0}, "on_each_pair's_order": {"agree": 291, "disagree": 8, "too_close_to_tell": 52}, "mean_difference": -0.0269, "mean_absolute_difference_as_percent_of_the_mean_size": 10.0, "mean_absolute_difference_in_changes_between_members_as_percent_of_their_mean_size": 21.8}, "RPBE against r²SCAN+rVV10": {"on_each_member's_sign": {"agree": 27, "disagree": 0}, "on_each_pair's_order": {"agree": 277, "disagree": 9, "too_close_to_tell": 65}, "mean_difference": 0.0834, "mean_absolute_difference_as_percent_of_the_mean_size": 28.8, "mean_absolute_difference_in_changes_between_members_as_percent_of_their_mean_size": 27.5}}}, {"quantity": "adsorption energy at the step's foot, in eV", "methods_and_checks": ["Plane-wave PAW in the DFT code. Sites and paths were searched on a learned potential that was corrected to each member's first method, and were converged in every semilocal one, while any hybrid's values are single points. The steps lie only four to six rows apart, and wider terraces weren't tried. That, the slab's thinness and its k-mesh can each move a small value by a large part of itself. An adsorption energy is from the clean slab and the free atom, and is negative where the atom binds. Against 26 measured adsorption energies of metal atoms, nearly all on metals, r²SCAN+rVV10's median error is 26% (0.53 eV; always guessing the measured median gives 15%), and it binds too strongly in 21. That misses our mark of 10%."], "members": [{"member": "Mg", "r²SCAN+rVV10": -4.208, "PBEsol": -3.975, "RPBE": -3.261}, {"member": "Al", "r²SCAN+rVV10": -6.275, "PBEsol": -6.193, "RPBE": -5.274}, {"member": "Ti", "r²SCAN+rVV10": -7.731, "PBEsol": -8.452, "RPBE": -7.214}, {"member": "Cr", "r²SCAN+rVV10": -4.721, "PBEsol": -5.16, "RPBE": -4.113}, {"member": "Mn", "r²SCAN+rVV10": -5.139, "PBEsol": -5.385, "RPBE": -4.292}, {"member": "Fe", "r²SCAN+rVV10": -5.773, "PBEsol": -6.157, "RPBE": -4.862}, {"member": "Co", "r²SCAN+rVV10": -5.344, "PBEsol": -5.906, "RPBE": -4.519}, {"member": "Ni", "note": "Its own record lists a doubt.", "r²SCAN+rVV10": -5.246, "PBEsol": -5.78, "RPBE": -4.461}, {"member": "Cu", "r²SCAN+rVV10": -4.686, "PBEsol": -4.592, "RPBE": -3.548}, {"member": "Zn", "r²SCAN+rVV10": -3.278, "PBEsol": -3.082, "RPBE": -2.13}, {"member": "Zr", "r²SCAN+rVV10": -9.253, "PBEsol": -9.801, "RPBE": -8.416}, {"member": "Nb", "r²SCAN+rVV10": -8.676, "PBEsol": -9.355, "RPBE": -7.928}, {"member": "Mo", "r²SCAN+rVV10": -6.489, "PBEsol": -7.485, "RPBE": -5.982}, {"member": "Ru", "note": "Its own record lists a doubt.", "r²SCAN+rVV10": -6.475, "PBEsol": -7.328, "RPBE": -5.648}, {"member": "Rh", "r²SCAN+rVV10": -6.004, "PBEsol": -6.787, "RPBE": -5.2}, {"member": "Pd", "r²SCAN+rVV10": -5.014, "PBEsol": -4.998, "RPBE": -3.694}, {"member": "Ag", "r²SCAN+rVV10": -3.746, "PBEsol": -3.637, "RPBE": -2.591}, {"member": "In", "r²SCAN+rVV10": -4.917, "PBEsol": -4.797, "RPBE": -3.75}, {"member": "Sn", "r²SCAN+rVV10": -6.154, "PBEsol": -6.149, "RPBE": -5.036}, {"member": "Sb", "r²SCAN+rVV10": -5.831, "PBEsol": -5.989, "RPBE": -4.812}, {"member": "Hf", "r²SCAN+rVV10": -9.739, "PBEsol": -9.883, "RPBE": -8.463}, {"member": "Ta", "r²SCAN+rVV10": -10.036, "PBEsol": -10.46, "RPBE": -8.885}, {"member": "W", "note": "Its own record lists a doubt, and the adatom is only metastable on the surface.", "r²SCAN+rVV10": -8.456, "PBEsol": -9.178, "RPBE": -7.643}, {"member": "Ir", "r²SCAN+rVV10": -7.192, "PBEsol": -7.922, "RPBE": -6.19}, {"member": "Pt", "r²SCAN+rVV10": -6.484, "PBEsol": -6.739, "RPBE": -5.242}, {"member": "Au", "r²SCAN+rVV10": -4.311, "PBEsol": -4.24, "RPBE": -3.008}, {"member": "Bi", "r²SCAN+rVV10": -5.392, "PBEsol": -5.618, "RPBE": -4.461}], "agreement": {"margin": 0.02, "all methods": {"on_each_member's_sign": {"agree": 27, "disagree": 0}, "on_each_pair's_order": {"agree": 336, "disagree": 11, "too_close_to_tell": 4}}, "PBEsol against r²SCAN+rVV10": {"on_each_member's_sign": {"agree": 27, "disagree": 0}, "on_each_pair's_order": {"agree": 339, "disagree": 8, "too_close_to_tell": 4}, "mean_difference": -0.314, "mean_absolute_difference_as_percent_of_the_mean_size": 6.2, "mean_absolute_difference_in_changes_between_members_as_percent_of_their_mean_size": 21.0}, "RPBE against r²SCAN+rVV10": {"on_each_member's_sign": {"agree": 27, "disagree": 0}, "on_each_pair's_order": {"agree": 339, "disagree": 8, "too_close_to_tell": 4}, "mean_difference": 0.961, "mean_absolute_difference_as_percent_of_the_mean_size": 15.6, "mean_absolute_difference_in_changes_between_members_as_percent_of_their_mean_size": 12.9}}}, {"quantity": "Ehrlich–Schwoebel barrier, by exchange, in eV", "methods_and_checks": ["Plane-wave PAW in the DFT code. Sites and paths were searched on a learned potential that was corrected to each member's first method, and were converged in every semilocal one, while any hybrid's values are single points. The steps lie only four to six rows apart, and wider terraces weren't tried. That, the slab's thinness and its k-mesh can each move a small value by a large part of itself. An Ehrlich–Schwoebel barrier is the descent's saddle less that of the terrace's hop. Against 5 measured barriers along steps, r²SCAN+rVV10's median error is 35% (0.27 eV), and against 10 measured Ehrlich–Schwoebel barriers it is 0.15 eV (120% of their mean size), with 0.68 eV the worst. PBEsol's are 39% and 136%, and RPBE's 30% and 98%. Always guessing the median measured value would err by 18% and 0.05 eV (44%), so both miss our marks. It was noticed afterwards that one measured descent probably counts from a trap at the step's brink. Counted so, r²SCAN+rVV10's median error falls to 0.10 eV (85%), which still misses. Real steps have kinks, at which descent can be easier."], "members": [{"member": "Al", "r²SCAN+rVV10": 0.58, "PBEsol": 0.702, "RPBE": 0.489}, {"member": "Ti", "r²SCAN+rVV10": 0.659, "PBEsol": 0.697, "RPBE": 0.553}, {"member": "Cr", "r²SCAN+rVV10": 0.823, "PBEsol": 0.49, "RPBE": 0.529}, {"member": "Fe", "r²SCAN+rVV10": 0.708, "PBEsol": 0.71, "RPBE": 0.636}, {"member": "Co", "r²SCAN+rVV10": 0.819, "PBEsol": 0.659, "RPBE": 0.626}, {"member": "Ni", "note": "Its own record lists a doubt.", "r²SCAN+rVV10": 0.799, "PBEsol": 0.806, "RPBE": 0.764}, {"member": "Zr", "r²SCAN+rVV10": 0.714, "PBEsol": 0.738, "RPBE": 0.585}, {"member": "Nb", "r²SCAN+rVV10": 0.277, "PBEsol": 0.284, "RPBE": 0.186}, {"member": "Mo", "r²SCAN+rVV10": 0.035, "PBEsol": 0.051, "RPBE": -0.03}, {"member": "Ru", "note": "Its own record lists a doubt.", "r²SCAN+rVV10": 0.243, "PBEsol": 0.221, "RPBE": 0.178}, {"member": "Rh", "r²SCAN+rVV10": 0.469, "PBEsol": 0.513, "RPBE": 0.487}, {"member": "Hf", "r²SCAN+rVV10": 0.518, "PBEsol": 0.601, "RPBE": 0.435}, {"member": "Ta", "r²SCAN+rVV10": 0.006, "PBEsol": 0.075, "RPBE": -0.045}, {"member": "W", "note": "Its own record lists a doubt, and the adatom is only metastable on the surface.", "r²SCAN+rVV10": -0.316, "PBEsol": -0.236, "RPBE": -0.319}, {"member": "Ir", "r²SCAN+rVV10": 0.02, "PBEsol": 0.079, "RPBE": 0.072}, {"member": "Pt", "r²SCAN+rVV10": 0.506, "PBEsol": 0.546, "RPBE": 0.595}], "agreement": {"margin": 0.02, "all methods": {"on_each_member's_sign": {"agree": 13, "disagree": 2, "too_close_to_tell": 1}, "on_each_pair's_order": {"agree": 92, "disagree": 18, "too_close_to_tell": 10}}, "PBEsol against r²SCAN+rVV10": {"on_each_member's_sign": {"agree": 14, "disagree": 0, "too_close_to_tell": 2}, "on_each_pair's_order": {"agree": 98, "disagree": 13, "too_close_to_tell": 9}, "mean_difference": 0.00475, "mean_absolute_difference_as_percent_of_the_mean_size": 14.8, "mean_absolute_difference_in_changes_between_members_as_percent_of_their_mean_size": 25.8}, "RPBE against r²SCAN+rVV10": {"on_each_member's_sign": {"agree": 13, "disagree": 1, "too_close_to_tell": 2}, "on_each_pair's_order": {"agree": 101, "disagree": 8, "too_close_to_tell": 11}, "mean_difference": -0.0699, "mean_absolute_difference_as_percent_of_the_mean_size": 19.2, "mean_absolute_difference_in_changes_between_members_as_percent_of_their_mean_size": 25.3}}}]}